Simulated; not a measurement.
{"guest": "B", "face": "Ni(111)", "about": "B in place of Ni, from the face inwards. That bears on whether it gathers at the face of a growing film of Ni, or is buried in it.", "method": "Plane-wave PAW DFT in VASP 6.6.1, with its usual datasets at 450 eV. rev-vdW-DF2 made the structures, from the proposals of the learned potential PET-MAD. RPBE, BEEF-vdW and r²SCAN+rVV10 are single points on those, with all lengths scaled to each one's own lattice. The face is an ideal one, in a small cell with no other defect, and energies are electronic unless they say otherwise. The slab is Ni54, 10.1 Å thick with its lowest 18 atoms held, in a cell of 0.48 nm² by 23.6 Å. Its k-mesh is 3×3 for structures and 5×5 for energies, which are extrapolated from a Gaussian smearing of 0.2 eV, and have a dipole correction. The slab is a ferromagnet in every run, and rev-vdW-DF2's nonlocal term has its form for spin. Against rev-vdW-DF2's, lengths are +1.8% in RPBE, +1.2% in BEEF-vdW, -0.6% in r²SCAN+rVV10. The guest is counted from BH3 less 3/2 H2, in the gas, and the atom that it replaces from ferromagnetic solid Ni.", "search": "One Ni atom was replaced in each of 3 of its planes. At each site, PET-MAD relaxed 32 starts up to 1.5 Å off the site, and DFT the lowest one or two that stayed within 2.4 Å of it and left the other atoms on theirs. Any structure in which whole planes of the film had slid was set aside, even if lower, since these values are for the unfaulted film. The guest may be lower between the atoms, on top of the face, or where a neighbour has filled the site, none of which is sought here, and nor is any barrier.", "known_errors": ["Our check against measurements, mostly quoted ones, had only lone atoms in pure metals, with no halogen and only two on a lattice site. It added the interstitials' zero-point energies. For the deepest H's energy against the enthalpy of solution in the bulk, in 14 cases (H), rev-vdW-DF2 was off by a mean 0.11 eV (24% of their mean size), and by 21% in the changes between them, which met our mark. The first figure is 42% in RPBE, 52% in BEEF-vdW and 23% in r²SCAN+rVV10. For the face's state against the deepest, beside the enthalpy of segregation, in 15 cases (C, S, Si and H), rev-vdW-DF2 was off by a mean 0.29 eV (23% of their mean size), and by 56% in the changes between them, which missed our mark. The first figure is 25% in RPBE, 25% in BEEF-vdW and 30% in r²SCAN+rVV10. Those on a lattice site were off by 0.70 eV (50%) and 0.75 eV (79%), against measurements that we had marked beforehand as weak.", "In random samples, the differences between a case's states and tops moved by a mean 0.01 eV (1% of their mean size) and at most 0.10 eV, in 174 cases, with two more k-points each way in rev-vdW-DF2. Lone atoms' formation energies then moved by a mean 0.01 eV (1% of their mean size) and at most 0.14 eV, in 171 cases. The Bader charges' grid wasn't tested.", "Our DFT code, a second code with its own datasets, differed on the energies between states and tops by a mean 0.02 eV (1% of their mean size) and at most 0.14 eV, in 122 cases, and in r²SCAN+rVV10 by a mean 0.02 eV (1% of their mean size) and at most 0.15 eV, in 122 cases. It didn't repeat the formation energies.", "On lattice sites, a larger slab moved those differences in rev-vdW-DF2 by a mean 0.11 eV (13% of their mean size) and at most 0.53 eV, in 18 cases, and the formation energies by a mean 0.09 eV (5% of their mean size) and at most 0.59 eV, in 20 cases.", "Between the atoms, a larger slab moved those differences in rev-vdW-DF2 by a mean 0.08 eV (4% of their mean size) and at most 0.37 eV, in 9 cases, and the formation energies by a mean 0.05 eV (4% of their mean size) and at most 0.20 eV, in 9 cases.", "With three times the starts, on the same potential, 1 of 119 states and 1 of 15 tops were new or over 0.05 eV lower."], "sites": [{"site_under_the_outermost_atoms_Å": 0.0, "the_guest_lies": "in the site", "formation_energy_eV": {"rev-vdW-DF2": -0.84, "RPBE": -0.46, "BEEF-vdW": -0.5, "r²SCAN+rVV10": -0.65, "range": "0.38 eV, 62% of their mean size", "signs": "agree"}, "energy_over_that_at_4.0_Å_eV": {"rev-vdW-DF2": -0.45, "RPBE": -0.45, "BEEF-vdW": -0.44, "r²SCAN+rVV10": -0.41, "range": "0.04 eV, 9% of their mean size", "signs": "agree"}, "in_rev-vdW-DF2": {"move_off_the_site_Å": 0.54, "height_over_the_clean_face's_outermost_atoms_Å": -0.45, "nearest_neighbours_Å": {"Ni": [2.03, 2.05, 2.16, 2.19, 2.2, 2.39]}, "bader_charge_e": -0.13, "largest_move_of_a_film_atom_Å": 0.13, "change_of_the_cell's_moment_μB": -2.0, "it_and_its_neighbours_Å": "B 0.00 0.00 -0.45; Ni -0.24 -1.25 -2.03; Ni 0.98 0.90 -2.01; Ni 0.95 -1.89 -0.01; Ni 2.14 0.20 -0.01; Ni -1.42 0.86 -1.88; Ni -1.47 -1.84 -0.03"}}, {"site_under_the_outermost_atoms_Å": 2.0, "the_guest_lies": "in the site", "formation_energy_eV": {"rev-vdW-DF2": -0.53, "RPBE": -0.18, "BEEF-vdW": -0.2, "r²SCAN+rVV10": -0.27, "range": "0.35 eV, 119% of their mean size", "signs": "agree"}, "energy_over_that_at_4.0_Å_eV": {"rev-vdW-DF2": -0.14, "RPBE": -0.16, "BEEF-vdW": -0.14, "r²SCAN+rVV10": -0.03, "range": "0.13 eV, 111% of their mean size", "signs": "too near zero to tell"}, "in_rev-vdW-DF2": {"move_off_the_site_Å": 0.6, "height_over_the_clean_face's_outermost_atoms_Å": -1.62, "nearest_neighbours_Å": {"Ni": [2.07, 2.07, 2.11, 2.11, 2.18, 2.43, 2.45, 2.48]}, "bader_charge_e": -0.01, "largest_move_of_a_film_atom_Å": 0.32, "change_of_the_cell's_moment_μB": -2.4, "it_and_its_neighbours_Å": "B 0.00 0.00 -1.62; Ni 0.91 -0.90 0.01; Ni -0.33 1.24 0.00; Ni 2.06 -0.21 -2.00; Ni 0.84 1.90 -2.00; Ni -1.46 -0.84 -0.24; Ni 0.79 -2.26 -2.01; Ni -1.58 1.84 -2.01; Ni 0.76 0.45 -3.94"}}, {"site_under_the_outermost_atoms_Å": 4.0, "the_guest_lies": "in the site", "formation_energy_eV": {"rev-vdW-DF2": -0.39, "RPBE": -0.02, "BEEF-vdW": -0.06, "r²SCAN+rVV10": -0.25, "range": "0.37 eV, 206% of their mean size", "signs": "too near zero to tell"}, "in_rev-vdW-DF2": {"move_off_the_site_Å": 0.4, "height_over_the_clean_face's_outermost_atoms_Å": -4.22, "nearest_neighbours_Å": {"Ni": [2.15, 2.16, 2.18, 2.18, 2.32, 2.43, 2.44, 2.47]}, "bader_charge_e": -0.1, "largest_move_of_a_film_atom_Å": 0.16, "change_of_the_cell's_moment_μB": -2.0, "it_and_its_neighbours_Å": "B 0.00 0.00 -4.22; Ni 1.22 1.76 -4.04; Ni -1.23 1.76 -4.04; Ni 1.21 0.35 -6.00; Ni -1.22 0.35 -6.00; Ni 0.00 0.99 -2.12; Ni 2.39 -0.36 -4.03; Ni -2.41 -0.36 -4.03; Ni 0.00 -1.74 -5.98"}}], "run_times": ["rev-vdW-DF2 single points on a crystal at several volumes in VASP (1 atoms): 356 s on 16 vCPUs (AMD EPYC).", "RPBE single points on a crystal at several volumes in VASP (1 atoms): 41 s on 16 vCPUs (AMD EPYC).", "BEEF-vdW single points on a crystal at several volumes in VASP (1 atoms): 380 s on 16 vCPUs (AMD EPYC).", "r²SCAN+rVV10 single points on a crystal at several volumes in VASP (1 atoms): 106 s on 16 vCPUs (AMD EPYC).", "a search with the learned potential PET-MAD, 4 runs (54 atoms): 59 to 71 s each on 16 vCPUs (AMD EPYC).", "rev-vdW-DF2 relaxation of a slab in VASP, with the learned potential PET-MAD choosing the steps, 7 runs (54 atoms): 1,516 to 2,565 s each on 16 vCPUs (AMD EPYC).", "rev-vdW-DF2 single point on a slab in VASP, with Bader's charges by critic2, 4 runs (54 atoms): 1,634 to 4,289 s each on 16 vCPUs (AMD EPYC, Intel Xeon).", "RPBE, BEEF-vdW and r²SCAN+rVV10 single points on a slab in VASP, 4 runs (54 atoms): 7,375 to 16,037 s each on 16 vCPUs (AMD EPYC).", "rev-vdW-DF2 relaxation of a molecule, and its single points in four functionals, in VASP, 2 runs (2 to 4 atoms): 132 to 462 s each on 16 vCPUs (AMD EPYC)."]}